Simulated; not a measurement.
{"formula": "La6Rh2IrTe3", "space_group": "C2/m", "property": "relaxed structure and formation energy", "method": {"name": "r²SCAN+rVV10", "program": "our DFT code"}, "notes": ["A learned potential took the relaxation's first steps, and DFT finished it. No distortion of lower symmetry was looked for, except any that an order of spins or orbitals brings, so the crystal may be unstable against one.", "The values with spin–orbit coupling rest on a further run, with no atom moved. All the others leave it out. In our tests on six compounds, our DFT code and VASP differed by 0.01 eV per atom on average in the coupling's effect on the formation energy.", "The hull is built from a list of measured and predicted phases of these elements, in the same method. Most of those were relaxed by a learned potential and then loosely by DFT, which in a few left the potential's cell as it was.", "In our tests the cohesive energies of 22 transition metals missed by 0.4 eV per atom on average, and a compound carries its elements' errors in proportion.", "The states at the Fermi level are averaged over about 0.1 eV.", "A label such as La1 counts that element's sites, in the structure's order.", "Our list of phases has no other structure of this formula, so none was compared."], "structure": {"cell": {"a": 7.391, "b": 12.813, "c": 7.961, "beta": 108.04}, "sites": [["La", "4i", 0.2616, 0, 0.7897], ["La", "8j", 0.2358, 0.1658, 0.2096], ["Rh", "4g", 0, 0.3335, 0], ["Ir", "2a", 0, 0, 0], ["Te", "2d", 0, 0.5, 0.5], ["Te", "4h", 0, 0.1673, 0.5]], "relaxed_in": "r²SCAN+rVV10", "before_relaxation": {"source": "a calculated one from the Alexandria database", "space_group": "C2/m", "cell": {"a": 7.439, "b": 12.88, "c": 8.006, "beta": 107.99}, "sites": [["La", "4i", 0.2606, 0, 0.7885], ["La", "8j", 0.236, 0.1656, 0.2104], ["Rh", "4g", 0, 0.3337, 0], ["Ir", "2a", 0, 0, 0], ["Te", "2d", 0, 0.5, 0.5], ["Te", "4h", 0, 0.1676, 0.5]]}}, "values": {"formation_energy_eV_per_atom": -1.266, "energy_above_hull_meV_per_atom": 56, "cohesive_energy_eV_per_atom": 5.61, "band_gap_eV": 0.0, "states_at_fermi_level_per_eV_per_atom": 0.64, "unenhanced_sommerfeld_coefficient_mJ_per_K2_per_mol_of_atoms": 1.52, "density_g_per_cm3": 7.48, "volume_Å3_per_atom": 29.87, "magnetic_order": "none", "formation_energy_with_spin_orbit_eV_per_atom": -1.254, "band_gap_with_spin_orbit_eV": 0.0, "states_at_fermi_level_with_spin_orbit_per_eV_per_atom": 0.62, "dimensions_of_bonding": 3, "is_polar": false, "nearest_neighbours_Å": {"La–Ir": 2.92, "La–Rh": 2.94, "La–Te": 3.3}, "neighbours": {"La1": "1 Ir at 2.92 Å, 2 Rh at 2.94 Å and 3 Te (2 at 3.30 and 1 at 3.31 Å)", "La2": "1 Ir at 2.92 Å, 2 Rh at 2.94 Å and 3 Te (2 at 3.30 and 1 at 3.31 Å)", "Rh": "6 La at 2.94 Å [octahedron, angles 86 to 94°]", "Ir": "6 La at 2.92 Å [octahedron, angles 87 to 93°]", "Te1": "6 La (4 at 3.30 and 2 at 3.31 Å) [TeLa₆ octahedron, angles 80 to 100°]", "Te2": "6 La (4 at 3.30 and 2 at 3.31 Å) [TeLa₆ octahedron, angles 80 to 100°]"}, "lowest_mixture_of_other_formulas": [{"formula": "La6IrTe5", "space_group": "C2/m", "share_of_atoms": 0.6, "formation_energy_eV_per_atom": -1.688, "structure_is_by_analogy": true}, {"formula": "La8Rh7Ir", "space_group": "P2/m", "share_of_atoms": 0.381, "formation_energy_eV_per_atom": -0.775, "structure_is_from": "our own calculations"}, {"formula": "LaIr", "space_group": "P6_3/mmc", "share_of_atoms": 0.019, "formation_energy_eV_per_atom": -0.748, "structure_is_from": "Alexandria"}], "energy_above_that_mixture_meV_per_atom": 56}, "notes_on_the_results": {"notes": ["Through its 3 Te, each La shares edges with 3 La, and corners with 9 La (La–Te–La 80 to 180°). That count leaves out Rh and Ir.", "The formation energy is relative to double hcp La, fcc Rh, fcc Ir and trigonal Te.", "No lower state came from starting with parallel or opposed spins."], "on_the_method": {"known_error": "On compounds with a large volume per atom in our tests, it missed measured formation enthalpies by 0.06 eV per atom and volumes by 1.7% on average. Its competing phases and elements may have used any of our builds. Put on one zero, their energies agreed within 0.13 meV per atom in nine of ten, but about one magnetic run in fifty ended in another state."}}, "run_times": {"relaxation_and_ground_state": ["The learned potential PET-MAD, first guess at the structure, which DFT may not use (12 atoms): 10 s on 4 vCPUs (Intel Xeon).", "Our DFT code, r²SCAN+rVV10 single point (12 atoms, 3×3×3 k-mesh, spin-polarised): 30 s on 4 vCPUs (AMD EPYC).", "Our DFT code, r²SCAN+rVV10 single point, 11 runs: from 9 s (12 atoms, 100 k-points, light settings) to 47 s (24 atoms, 60 k-points, spin-polarised, light settings) on 16 vCPUs (AMD EPYC), summing to 3.4 min.", "Our DFT code, r²SCAN+rVV10 relaxation (12 atoms, 108 k-points, 5 steps): 15 s on 16 vCPUs (AMD EPYC).", "Our DFT code, r²SCAN+rVV10 single point with band energies (12 atoms, 135 k-points, bands at 215 k-points): 27 s on 16 vCPUs (AMD EPYC).", "Our DFT code, r²SCAN+rVV10 single point with density of states (12 atoms, 4×4×4 k-mesh, 8×8×8 k-mesh for the density of states): 18 s on 16 vCPUs (AMD EPYC).", "Our DFT code, r²SCAN+rVV10+SOC single point with density of states (12 atoms, 4×4×4 k-mesh, 8×8×8 k-mesh for the density of states): 1.7 min on 16 vCPUs (AMD EPYC).", "Together these used 1.7 vCPU-hours."]}}